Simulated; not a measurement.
{"formula": "ZrNb2Tc3", "space_group": "P4/mmm", "property": "electric field gradients and quadrupole couplings", "method": {"name": "r²SCAN", "program": "dft", "known_error": "In our tests on 74 crystals, 83 quadrupole couplings of various elements lay typically 10% from the measured ones, and within 25% four times in five, though small ones can be far off."}, "caution": "Some of these results are doubtful; see the notes after them.", "structure": {"cell": {"a": 3.201, "c": 9.666}, "sites": [["Zr", "1a", 0, 0, 0], ["Nb", "2g", 0, 0, 0.3348], ["Tc", "1d", 0.5, 0.5, 0.5], ["Tc", "2h", 0.5, 0.5, 0.1766]], "relaxed_in": "r²SCAN", "starting_structure": "a calculated one from the Open Quantum Materials Database"}, "values": {"sites": null}, "ground_state": {"method": "r²SCAN", "program": "dft", "energy_above_hull_meV_per_atom": 0, "magnetic_order": "none"}, "notes_on_the_results": {"notes": ["The gradients are for atoms at rest. Vzz is the tensor's principal value of largest size, in 10²¹ V/m², and η its asymmetry. C_Q is the size of eQVzz/h, for ⁹³Nb, which has spin 9/2 and Q = −320 mb (Stone, IAEA, INDC(NDS)-0833, 2021). A site's number counts its element's sites in the structure's order. None is given as a value, since a gradient at Nb didn't settle.", "The gradient at Nb didn't settle, since its Vzz of about −0.07 changes by 0.08 on a coarser mesh of k-points.", "Vzz at other sites: Zr −0.72, Tc1 −1.90, Tc2 +1.70.", "At another element's site that isn't called unsure, a coarser mesh of k-points may change the gradient by up to a quarter, or by 0.04 × 10²¹ V/m² where it is small."]}, "run_times": {"this_property": ["r²SCAN single point with electric field gradients (6 atoms, 3,888 k-points): 7 s on 16 vCPUs (AMD EPYC).", "r²SCAN single point with electric field gradients (6 atoms, 1,960 k-points): 24 s on 4 vCPUs (Intel Xeon).", "Together these used 3.5 vCPU-minutes."]}}